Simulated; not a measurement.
{"formula": "WO3", "space_group": "Pnma", "property": "dielectric response", "method": {"name": "r²SCAN perturbation theory, at 0 K", "program": "dft", "known_error": "In our tests against measurements, in r²SCAN, electronic permittivities over 5, in transition metals' compounds, were typically 16% too high (12 crystals)."}, "notes": ["In our tests on crystals that have gaps under 1.5 eV and no Pb or Bi, the electronic permittivity was up to 40% off.", "The indices and the reflectance, at normal incidence, hold well below the gap and above the vibrations, and the polarisability is by Clausius and Mossotti's relation. A single permittivity is a mean over directions, and the single index and the reflectance follow from the mean electronic permittivity. The principal indices are listed lowest first, and the birefringence is their spread.", "Tensors have x along a and y in the plane of a and b, and a Born tensor is that of the atom at its site's listed position, with a row for each direction of the field. An element's sites are numbered in the structure's order.", "The listed frequencies are harmonic, at Γ and transverse, with each degenerate set given once, and a negative one is imaginary. Stability away from Γ wasn't calculated.", "The values leave out spin–orbit coupling.", "The remaining notes are on the crystal's structure and ground state.", "The gap in r²SCAN is typically 20 to 30% too narrow, by our tests.", "With spin–orbit coupling a gap in r²SCAN is usually too narrow, so it needn't be nearer the real one than the gap without."], "caution": "Some of these results are doubtful; see the notes after them.", "values": {"static_permittivity": null, "electronic_permittivity": 7.94, "ionic_permittivity": null, "refractive_index": 2.82, "principal_refractive_indices": [2.799, 2.815, 2.841], "birefringence": 0.042, "reflectance_below_the_gap": 0.227, "electronic_polarisability_Å3_per_formula_unit": 8.7, "static_permittivity_tensor": null, "electronic_permittivity_tensor": [[8.07, 0, 0], [0, 7.92, 0], [0, 0, 7.84]], "born_charges_e": [{"site": "W", "mean": 12.29, "tensor": [[12.48, -0.02, -1.21], [0.22, 12.25, 1.82], [1.17, -1.87, 12.13]]}, {"site": "O1", "mean": -4.08, "tensor": [[-1.61, 0, 0.14], [0, -8.99, 0], [-0.12, 0, -1.64]]}, {"site": "O2", "mean": -4.1, "tensor": [[-5.43, 0.02, 3.71], [-0.01, -1.63, 0.03], [3.69, 0, -5.24]]}], "infrared_active_frequencies_cm-1": [-284, -274, -272, -198, 92, 204, 207, 223, 243, 276, 310, 319, 337, 377, 406, 438, 528, 565, 568, 572], "permittivity_that_each_adds": null, "other_optical_frequencies_cm-1": [-188, -131, 98, 100, 105, 132, 210, 228, 335, 335, 344, 351, 362, 448, 456, 462, 464, 467, 534, 538, 550, 614, 975, 1025, 1063], "highest_polar_longitudinal_frequency_cm-1": 913}, "measured": ["Measured on WO3 (P21/c): electronic permittivity 5 (300 K).", "Measured on WO3 (P21/c): refractive index 2.3.", "Measured on WO3 (P21/c): size of the birefringence 0.42 (single crystal, 298 K, maximum birefringence, modified Chaulnes method)."], "structure": {"cell": {"a": 5.334, "b": 7.464, "c": 5.241}, "sites": [["W", "4a", 0, 0, 0], ["O", "4c", 0.0076, 0.25, 0.0678], ["O", "8d", 0.2207, 0.0341, 0.7195]], "relaxed_in": "r²SCAN", "starting_structure": "a calculated one from the Materials Project"}, "ground_state": {"method": "r²SCAN", "program": "dft", "energy_above_hull_meV_per_atom": 40, "magnetic_order": "none"}, "notes_on_the_results": {"notes": ["The least direct gap is only 1.30 eV in r²SCAN, whose gaps are usually too narrow, so the electronic permittivity and the figures that grow with it may be too large. In our tests r²SCAN's ε∞ was 7% above measurement in GaAs, but 29% in Cu₂O, whose band edge has d states.", "The static permittivity is too unsure to count as a result. A vibration at Γ is imaginary, at 284i cm⁻¹, so in r²SCAN the crystal would distort, unless zero-point motion or heat holds it. The ions' response holds only at a minimum. Moving the atoms along the vibration at 284i cm⁻¹ would lower the space group to Pmc2_1. From the electrons and the real vibrations alone, the static permittivity would be 14.3 along a, 15.4 along b and 15.8 along c, with a mean of 15.2. That leaves out a polar vibration that came out imaginary or at zero, so a real crystal's value may be far higher for a field along that vibration's dipole.", "The lowest optical vibration's kinetic energy is 78% O and 22% W, and the highest one's 100% O.", "By site, the lowest vibration's kinetic energy is 56% O2, 22% W and 22% O1.", "The structure's symmetry forbids piezoelectricity.", "The remaining notes are on the crystal's structure and ground state.", "The crystal lies 40 meV per atom above another structure of this formula, a measured one (COD 2106293) in space group P-1."]}, "run_times": {"this_property": ["r²SCAN DFPT Γ-point phonons, permittivity and Born charges with their ground state (16 atoms, 120 k-points, further k-points of its own for the field's response): 70 s on 16 vCPUs (AMD EPYC)."]}}